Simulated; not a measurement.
{"formula": "Cs4Ca3PuCl12", "space_group": "Im-3m", "property": "electric field gradients and quadrupole couplings", "method": {"name": "r²SCAN+U (U = 1 eV on Pu)", "program": "dft", "known_error": "In our tests on 74 crystals, none a known magnet or with a U, 83 quadrupole couplings lay typically 10% from the measured ones, but small ones can be far off, and in four salts with nearly degenerate d orbitals Fe's Mössbauer splittings were mostly 1.6 to 3 times too large."}, "notes": ["The gradients are for atoms at rest. Vzz is the tensor's principal value of largest size. A coupling is the size of eQVzz/h, for the isotope's tabulated quadrupole moment Q (Stone, IAEA, INDC(NDS)-0833, 2021). A site's number counts its element's sites in the structure's order.", "Spin–orbit coupling is left out, which can move the gradients at and beside Pu. In our tests it moved some heavy elements' by next to nothing, and Bi's in Bi₂Se₃ by over half.", "The remaining notes are on the crystal's structure and ground state.", "In our tests, r²SCAN+U put plutonium's dihalides, Pu₂Cl₅ and Pu₂Br₅ 40 to 110 meV per atom below mixtures of the metal and the trihalide. That is doubtful, since a study of the phase diagram of Pu and PuCl₃ found no lower chloride (Los Alamos report LADC-5728).", "With spin–orbit coupling a gap in r²SCAN+U is usually too narrow, so it needn't be nearer the real one than the gap without.", "r²SCAN+U can choose the wrong magnetic order, or give one to a crystal that really has none."], "caution": "The crystal's structure or ground state is in some doubt; see the notes after the results.", "values": {"sites": {"Cs": {"Vzz_1e21_V_per_m2": 1.45, "asymmetry": 0.0, "isotope": "133Cs", "quadrupole_coupling_size_MHz": 0.12, "highest_NQR_line_MHz": 0.026}, "Ca": {"Vzz_1e21_V_per_m2": -0.91, "asymmetry": 0.02, "isotope": "43Ca", "quadrupole_coupling_size_MHz": 0.896, "highest_NQR_line_MHz": 0.192}, "Pu": {"Vzz_1e21_V_per_m2": null}, "Cl1": {"Vzz_1e21_V_per_m2": 3.68, "asymmetry": 0.01, "Vzz_axis": "along ⟨100⟩ (towards a neighbouring Ca)", "isotope": "35Cl", "quadrupole_coupling_size_MHz": 7.27, "highest_NQR_line_MHz": 3.64}, "Cl2": {"Vzz_1e21_V_per_m2": 2.63, "asymmetry": 0.08, "Vzz_axis": "along ⟨100⟩ (along its bonds to Ca and Pu)", "isotope": "35Cl", "quadrupole_coupling_size_MHz": 5.19, "highest_NQR_line_MHz": 2.6}}}, "structure": {"cell": {"a": 10.948}, "sites": [["Cs", "8c", 0.25, 0.25, 0.25], ["Ca", "6b", 0, 0.5, 0.5], ["Pu", "2a", 0, 0, 0], ["Cl", "12d", 0.25, 0, 0.5], ["Cl", "12e", 0.2565, 0, 0]], "relaxed_in": "r²SCAN+U (U = 1 eV on Pu)", "starting_structure": "a calculated one from the Alexandria database"}, "ground_state": {"method": "r²SCAN+U", "program": "dft", "energy_above_hull_meV_per_atom": 5, "magnetic_order": "ferromagnetic", "kind_of_order_is_decided_in_this_method": false}, "notes_on_the_results": {"notes": ["In 10²¹ V/m², Vzz comes out as +1.5 (asymmetry 0.00) at Pu. That isn't given as a value, since the f shell may be partly filled, and this calculation can't be relied on for which of its orbitals are filled.", "By Löwdin's projections, Cl1's p orbital along the axis of Vzz holds 1.81 electrons, and the two across it 1.87 each on average; Cl2's p orbital along the axis of Vzz holds 1.79 electrons, and the two across it 1.85 each on average. These counts move charge from anions to cations, so they compare only between sites with like neighbours, and to about 0.03 electron. In our tests an imbalance of under 0.2 electron followed the gradient poorly.", "The gradients are those of the magnetic state, whose order, uneven filling of the orbitals or slight distortion can give a site a gradient or an asymmetry that the structure's symmetry forbids. Where it makes a site's atoms differ, the largest is given. Vzz runs from +0.81 to +1.45 at Cs. An NQR line leaves out the hyperfine field of that order, which would split it.", "The remaining notes are on the crystal's structure and ground state.", "The lowest calculated mixture of competing phases rests on the fitted energy of Pu, with which that metal's compounds can be off by 1 eV for each of its atoms. Alloys and other metal-rich compounds of Pu are left out in r²SCAN+U, and one of them might lower the mixture.", "The ground state's moments on plutonium are the spins alone, without the orbital moments that spin–orbit coupling brings. The real moments on plutonium, and their order, may be quite different, or they may vanish.", "The magnetic order is undecided, since the lowest states are too close to rank with confidence. The spins lie 9.5 Å or more apart and hardly couple, so they would be paramagnetic at all but the lowest temperatures.", "An order of the f orbitals shifts atoms by up to 0.02 Å, which is averaged out in the structure that is given.", "The electrons with a U may settle in several states, and this is the lowest that a search found in this cell."]}, "run_times": {"this_property": ["r²SCAN+U single point with electric field gradients (20 atoms, 4×4×4 k-mesh, spin-polarised): 38 s on 16 vCPUs (Intel Xeon).", "r²SCAN+U single point (20 atoms, 4×4×4 k-mesh, spin-polarised): 92 s on 16 vCPUs (Intel Xeon).", "Together these used 35 vCPU-minutes."]}}